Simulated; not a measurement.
{"formula": "Mn7F16", "space_group": "R-3", "property": "Bader charges", "method": {"name": "r²SCAN+U (U = 1.7 eV on Mn), with Bader's analysis of the density", "program": "our DFT code", "known_error": "In our tests on over 100 crystals, our DFT code's and VASP's mean charges of an element differed by 0.01 e in the median, and by about 0.3 e at most, in perchlorates, where our DFT code's match a calculation with all the electrons."}, "notes": ["Sites are numbered by element in the order of the structure's list, and are given only where an element's atoms differ by 0.05 e or more.", "A Bader charge is not an oxidation state: in a salt it's usually smaller, and in an alloy it also counts how the atoms share the space.", "Our own script averages the atoms' charges, and gives any maximum of the density on a bond between two like atoms of a non-metal or metalloid to those atoms.", "The remaining notes are on the crystal's structure and ground state.", "In our tests on five chlorides and bromides, the gap in r²SCAN with a U was up to 1.5 eV too narrow. We have tested no fluoride, whose gap may be several eV too narrow.", "r²SCAN+U can choose the wrong magnetic order, or give one to a crystal that really has none."], "structure": {"cell": {"a": 6.472, "c": 25.952}, "sites": [["Mn", "3a", 0, 0, 0], ["Mn", "18f", 0.0033, 0.3665, 0.887], ["F", "6c", 0, 0, 0.2366], ["F", "6c", 0, 0, 0.4289], ["F", "18f", 0.0173, 0.2798, 0.1379], ["F", "18f", 0.009, 0.2365, 0.9582]], "relaxed_in": "r²SCAN+U (U = 1.7 eV on Mn)", "starting_structure": "a calculated one from the Materials Project"}, "values": {"mean_charges_e": {"Mn": 1.78, "F": -0.78}, "charges_of_unlike_sites_e": {"Mn1": 2.21, "Mn2": 1.7, "F1": -0.81, "F2": -0.81, "F3": -0.83, "F4": -0.7}, "mean_basin_volumes_Å3": {"Mn": 9.4, "F": 14.0}}, "ground_state": {"method": "r²SCAN+U", "program": "our DFT code", "energy_above_hull_meV_per_atom": 30, "magnetic_order": "antiferromagnetic"}, "notes_on_the_results": {"notes": ["The basins leave out 8% of the cell, where the density is under 0.001 electrons per bohr³."]}, "run_times": {"this_property": ["Our DFT code, r²SCAN+U single point with Bader charges (46 atoms, 60 k-points, spin-polarised): 1.9 min on 16 vCPUs (AMD EPYC)."]}}